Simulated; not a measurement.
{"step": "Al(CH3)F* → Al(CH3)* + F*", "face": "γ-TiAl(110)", "about": "Part of a network of reactions for the thermal atomic layer deposition of TiAl on itself. The slab was cut from the crystal at rev-vdW-DF2's lattice (a = 2.808, c = 4.064 Å), and is 8.4 Å thick, with its lowest 57% of atoms held and Al outermost. Its indices are those of the usual four-atom cell, whose a is √2 times that one. In rev-vdW-DF2 it had the lowest surface energy, by only 1 to 3%, of 8 endings of 5 low-index faces that aren't polar, each in its smallest cell, at chemical potentials midway between those of the film's equilibria with its two neighbouring solids. In rev-vdW-DF2's tests of this slab with Cl, CO and an adatom, a finer k-mesh than the energies' moved an energy of adsorption by up to 0.02 eV (1.3%), a wider cell (where the site was the same) by 0.02 eV (1.4%), and more held layers by 0.09 eV (6.0%), where the percentages are of those energies' mean size. The film is taken to be this form of the crystal, though it may grow in another, or be amorphous. The clean slab has no moment in rev-vdW-DF2, but r²SCAN+rVV10 has a magnetic state that is 5 meV an atom lower, which isn't used.", "method": "Plane-wave PAW DFT in our DFT code. rev-vdW-DF2 made the structures and vibrations, from starts that learned potentials proposed, and r²SCAN+rVV10, optB88-vdW and RPBE are single points on those structures. optB88-vdW is close kin to rev-vdW-DF2, so their agreement shows little, and RPBE has no dispersion, so it binds large fragments too weakly. A star marks what is adsorbed. Each fragment is alone in its cell on a clean face, where a film that grows is crowded and rough. Energies are electronic, with no zero-point energy unless they say so. The slab is Al48Ti36, with its lowest 48 atoms held, in a cell of 1.37 nm² by 25 Å, with a dipole correction. Its k-mesh is 2×2 shifted for structures and 3×3 for energies, which are extrapolated from a Gaussian smearing of 0.2 eV. Each energy had a search for lower electronic states. rev-vdW-DF2's also tested for a magnet, and the other methods have spin only where it found one. Wavenumbers are with the slab held still, so by the reduced mass the stretch of a bond to one of its atoms is too low, by up to about half where that atom is much the lighter. Reactants and products are each at their lowest found, and apart, from runs that aren't among those timed here. Atoms count as bonded within 1.22 times the sum of their covalent radii plus 0.1 Å, and hollows of different stacking aren't told apart.", "search": "The learned potential PET-MAD began 18 scans and 40 guesses with the bonds half made, and refined the lowest, which it also tried at 24 other places. Another learned potential climbed from 32 copies of the lowest tops. DFT tried 2 of the lowest paths, and a lower one may exist. Moves between sites and conformers are taken to be faster than the step. One calculator jumped between all these structures, which is the likely cause of any warning on its trajectory's energy.", "known_errors": ["Against 15 barriers of small molecules on Ru, Rh, Ir and NiAl, derived from measurements (three are those of functionals that match molecular beams, one of them RPBE), the mean absolute error was 0.41 eV (46% of the mean size) in rev-vdW-DF2, 0.50 (55%) in r²SCAN+rVV10, 0.35 (39%) in optB88-vdW and 0.16 (18%) in RPBE. On average rev-vdW-DF2 put the 7 from the gas 0.56 eV (77%) too low, the 5 splittings on the surface 0.29 eV (31%) too low and the 3 recombinations 0.28 eV (22%) too high. In rev-vdW-DF2, 29 differences between them of over 0.2 eV (0.87 on average) were 58% off, and 86% had the right sign. So rev-vdW-DF2 missed our pass mark (0.2 eV and 25%, with differences under 50% off and 85% right in sign). RPBE met it. Trends between faces are barely tested. No measured case had a halogen, a precursor or a large ligand, or was on Mo or a silicide.", "In all 26 whole reactions that were checked against tabulated enthalpies (of metal halides, carbonyls and RuO₄), all four methods put the way from the gaseous precursor to the film too far uphill, by a mean 1.6 to 1.9 eV a molecule (47% to 57% of the mean size). Their spread doesn't show this error, and how it's shared among the steps is unknown.", "A random 162 steps were searched again on PET-MAD alone, about three times as hard and from another seed. In rev-vdW-DF2 its top was over 0.1 eV lower (about 14% of a typical barrier) in 24, and that much higher in 11. Only 10 of the lower ones were converged saddles that lead to the products, and those were at most 0.5 eV lower.", "As a test of the program alone, VASP made r²SCAN+rVV10 single points on the same structures for 1099 steps of smaller fragments without spin. Its barriers differed from our DFT code's by a mean 0.004 eV (0.6% of their mean size), and by at most 0.03."], "outcome": "The top is a saddle that was converged on DFT's forces, with a negative curvature along its mode. DFT relaxations from its two sides gave the structures before and after it. Those could stop at 0.05 eV/Å, so either may be a shelf and no true minimum.", "top_above_the_reactants_eV": {"rev-vdW-DF2": 0.43, "r²SCAN+rVV10": 0.52, "optB88-vdW": 0.42, "RPBE": 0.34, "range": "0.18 eV, 42% of their mean size (0.10 eV without RPBE)"}, "reaction_energy_eV": {"rev-vdW-DF2": 0.3, "r²SCAN+rVV10": 0.35, "optB88-vdW": 0.31, "RPBE": 0.33, "range": "0.05 eV, 16% of their mean size (0.05 eV without RPBE)", "signs": "agree"}, "rates": {"about": "By transition-state theory, at kT/h over the highest in free energy of the top and the two sides, with no tunnelling, diffusion or count of equivalent paths. Where two fragments meet, a constant is per site, and is to be multiplied by both coverages. The adsorbate's atoms vibrate harmonically on a rigid slab, with imaginary modes and those under 50 cm⁻¹ raised to that, which understates the entropy of what is loosely bound.", "°C": [200, 300, 400], "forward": {"rev-vdW-DF2_zero_point_change_to_the_top_eV": -0.01, "rev-vdW-DF2_prefactor_over_the_top_at_300_°C_per_s": "9.2e+12", "log10_rate_constant_per_s": {"rev-vdW-DF2": [8.5, 9.3, 9.9], "r²SCAN+rVV10": [7.5, 8.5, 9.2], "optB88-vdW": [8.6, 9.4, 9.9], "RPBE": [9.4, 10.0, 10.5], "range": [1.9, 1.5, 1.3], "range_without_RPBE": [1.1, 0.9, 0.7]}}, "backward": {"rev-vdW-DF2_zero_point_change_to_the_top_eV": 0.0, "rev-vdW-DF2_prefactor_over_the_top_at_300_°C_per_s": "4.2e+12", "log10_rate_constant_per_s": {"rev-vdW-DF2": [11.3, 11.5, 11.7], "r²SCAN+rVV10": [10.8, 11.2, 11.4], "optB88-vdW": [11.5, 11.7, 11.8], "RPBE": [12.4, 12.5, 12.5], "range": [1.6, 1.3, 1.1], "range_without_RPBE": [0.7, 0.5, 0.4]}}}, "in_rev-vdW-DF2": {"apart": {"Al(CH3)F*": "Al to 4 Al and 1 Ti; F to 1 Al", "Al(CH3)*": "Al to 4 Al and 1 Ti", "F*": "F to 2 Al"}, "along_the_path": {"before": {"eV_against_the_top_on_the_structures_mesh": -0.43, "parting_Al1–F6_Å": 1.89, "bonded": "Al to 4 Al and 1 Ti; F to 1 Al"}, "top": {"eV_against_the_top_on_the_structures_mesh": 0.0, "parting_Al1–F6_Å": 3.68, "bonded": "Al to 2 Al and 2 Ti; F to 1 Al"}, "after": {"eV_against_the_top_on_the_structures_mesh": -0.11, "parting_Al1–F6_Å": 4.7, "bonded": "Al to 4 Al and 1 Ti; F to 1 Al"}}, "at_the_top": {"bonds_to_the_slab_Å": {"Al1–Al(s)": [2.59, 2.6], "Al1–Ti(s)": [2.8, 2.9], "F6–Al(s)": [1.7]}, "own_bonds_Å": {"Al1–C2": 1.97, "C2–H3": 1.1, "C2–H4": 1.1, "C2–H5": 1.1}, "bader_charge_e": "not given, as its basins were doubtful", "work_function_eV": {"clean": 4.29, "with_it": 4.6}, "d_band_centre_of_the_bonded_atoms_when_clean_eV": 1.13, "largest_move_of_a_slab_atom_Å": 0.32, "wavenumbers_cm-1": "51i 46i 80 88 89 94 196 245 551 620 636 643 1165 1388 1394 2933 3016 3022", "structure_Å": "Al1 0.00 0.00 1.22; C2 0.04 -0.04 3.18; H3 -0.70 0.66 3.62; H4 -0.20 -1.06 3.52; H5 1.04 0.22 3.56; F6 2.09 -2.92 2.01; Ti(s) -0.02 1.23 -1.30; Ti(s) 0.07 -1.51 -1.26; Al(s) 2.25 -0.10 -0.06; Al(s) -2.27 -0.16 -0.03; Al(s) 2.10 -2.94 0.31"}}, "run_times": ["a search for a fragment's poses with the learned potential PET-MAD (90 atoms): 700 s on 16 vCPUs (Intel Xeon).", "a search for a step's saddles with the learned potential PET-MAD (90 atoms): 2,154 s on 16 vCPUs (Intel Xeon).", "rev-vdW-DF2 search for a saddle and its ends in our DFT code, with the learned potential PET-MAD choosing the steps, 2 runs (90 atoms): 116 to 489 s each on 16 vCPUs (AMD EPYC).", "rev-vdW-DF2 relaxation of a slab in our DFT code (84 atoms): 24 s on 16 vCPUs (AMD EPYC).", "rev-vdW-DF2 single point on a slab in our DFT code, with a search for lower electronic states, 3 runs (84 to 90 atoms): 22 to 329 s each on 16 vCPUs (AMD EPYC).", "r²SCAN+rVV10 single point on a slab in our DFT code, with a search for lower electronic states, 2 runs (84 to 90 atoms): 85 to 165 s each on 16 vCPUs (AMD EPYC).", "optB88-vdW single point on a slab in our DFT code, with a search for lower electronic states, 2 runs (84 to 90 atoms): 35 to 44 s each on 16 vCPUs (AMD EPYC).", "RPBE single point on a slab in our DFT code, with a search for lower electronic states, 2 runs (84 to 90 atoms): 26 to 107 s each on 16 vCPUs (AMD EPYC, Intel Xeon).", "searches for saddles and their ends with a learned potential, and not DFT (90 atoms): 21 s on one shared H100.", "rev-vdW-DF2 force constants of an adsorbate by finite differences in our DFT code (90 atoms): 747 s on 16 vCPUs (Intel Xeon)."]}